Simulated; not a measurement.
{"formula": "C13H10N4O", "space_group": "P-1", "property": "spin–orbit splittings at the band edges", "method": {"name": "r²SCAN with spin–orbit coupling", "program": "dft", "known_error": "In our tests on 11 semiconductors with no atom heavier than tellurium, r²SCAN's split-off energies were typically 5% under the measured ones (in Carrier and Wei, arXiv:cond-mat/0403409), while its gaps are usually too narrow, and its spin splittings have had only one test against measurement (Sakano et al., arXiv:1205.3005)."}, "notes": ["The bands, and so the gap, were made self-consistent with spin–orbit coupling, with no atom moved.", "The crystal has an inversion, which with time reversal keeps every level twofold, so no band's spins are split.", "Coordinates of k are in the reciprocal axes of the conventional cell.", "The remaining notes are on the crystal's structure and ground state.", "In a crystal of molecules, the gap in r²SCAN+rVV10 was typically 35 to 45% narrower than by G₀W₀ in our tests."], "values": {"r²SCAN_gap_without_the_coupling_eV": 3.19, "r²SCAN_gap_with_the_coupling_eV": 3.19, "valence_top_at": "zone-boundary point k = (0.5, −0.5, 0)", "conduction_bottom_at": "zone-boundary point k = (0.5, −0.5, 0)", "valence_spin_splitting_meV": 0, "valence_spin_splitting_coefficient_α_eV_Å": 0, "conduction_spin_splitting_meV": 0, "conduction_spin_splitting_coefficient_α_eV_Å": 0}, "structure": {"cell": {"a": 6.817, "b": 8.014, "c": 9.645, "alpha": 86.42, "beta": 78.78, "gamma": 90.27}, "sites": [["C", "2i", 0.0513, 0.3404, 0.2118], ["C", "2i", 0.0555, 0.2742, 0.3553], ["C", "2i", 0.0983, 0.7011, 0.5303], ["C", "2i", 0.1303, 0.5569, 0.8026], ["C", "2i", 0.1464, 0.1583, 0.5501], ["C", "2i", 0.1595, 0.7836, 0.2717], ["C", "2i", 0.2083, 0.1852, 0.4059], ["C", "2i", 0.2217, 0.9198, 0.0562], ["C", "2i", 0.263, 0.092, 0.6445], ["C", "2i", 0.2895, 0.6194, 0.5423], ["C", "2i", 0.317, 0.6172, 0.6962], ["C", "2i", 0.3791, 0.8137, 0.0138], ["C", "2i", 0.4127, 0.6895, 0.1124], ["H", "2i", 0.094, 0.4265, 0.7871], ["H", "2i", 0.1519, 0.558, 0.9117], ["H", "2i", 0.1851, 0.02, 0.985], ["H", "2i", 0.288, 0.4923, 0.5061], ["H", "2i", 0.3483, 0.1452, 0.3455], ["H", "2i", 0.352, 0.7446, 0.7188], ["H", "2i", 0.4144, 0.6844, 0.4709], ["H", "2i", 0.4451, 0.5403, 0.7083], ["H", "2i", 0.473, 0.8277, 0.9098], ["H", "2i", 0.4672, 0.3983, 0.9138], ["O", "2i", 0.1869, 0.3184, 0.1114], ["N", "2i", 0.0432, 0.7711, 0.4106], ["N", "2i", 0.1106, 0.9063, 0.1868], ["N", "2i", 0.301, 0.6713, 0.2427], ["N", "2i", 0.3792, 0.0421, 0.7096]], "relaxed_in": "r²SCAN+rVV10", "starting_structure": "a measured one from the Crystallography Open Database"}, "ground_state": {"method": "r²SCAN+rVV10", "program": "dft", "energy_above_hull_meV_per_atom": 247, "magnetic_order": "none"}, "notes_on_the_results": {"notes": ["Without the coupling, neither edge is a threefold level that lies clear of the other bands, so no split-off energy is given.", "The remaining notes are on the crystal's structure and ground state.", "Its volume ends 5% smaller than in the measured structure from which it began. The calculation leaves out thermal and zero-point expansion."]}, "run_times": {"this_property": ["r²SCAN single point, 2 runs (56 atoms): 10 s (24 k-points) and 15 s (72 k-points) on 16 vCPUs.", "r²SCAN single point with band energies, 2 runs (56 atoms, 24 k-points): 18 s (bands at 38 k-points) and 48 s (bands at 108 k-points) on 16 vCPUs.", "r²SCAN+SOC single point with band energies (56 atoms, 24 k-points, with a search for the band edges over many further k-points): 38 s on 16 vCPUs (Intel Xeon).", "Together these used 34 vCPU-minutes."]}}